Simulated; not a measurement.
{"formula": "Hf2RhSi2", "space_group": "P4/mbm", "property": "Bader charges", "method": {"name": "r²SCAN, with Bader's analysis of the density", "program": "our DFT code", "known_error": "In our tests on over 100 crystals, our DFT code's and VASP's mean charges of an element differed by 0.01 e in the median, and by about 0.3 e at most, in perchlorates, where our DFT code's match a calculation with all the electrons."}, "notes": ["A Bader charge is not an oxidation state: in a salt it's usually smaller, and in an alloy it also counts how the atoms share the space.", "Our own script averages the atoms' charges, and gives any maximum of the density on a bond between two like atoms of a non-metal or metalloid to those atoms.", "Electrons between the atoms, as in an electride, count as an atom's unless the density has a maximum there.", "The values leave out spin–orbit coupling."], "values": {"mean_charges_e": {"Hf": 1.49, "Rh": -1.38, "Si": -0.8}, "mean_basin_volumes_Å3": {"Hf": 14.0, "Rh": 20.5, "Si": 16.1}}, "structure": {"cell": {"a": 6.253, "c": 4.131}, "sites": [["Hf", "4g", 0.1687, 0.6687, 0], ["Rh", "2b", 0, 0, 0.5], ["Si", "4h", 0.364, 0.864, 0.5]], "relaxed_in": "r²SCAN", "starting_structure": "a calculated one from the Alexandria database"}, "ground_state": {"method": "r²SCAN", "program": "our DFT code", "energy_above_hull_meV_per_atom": 6, "magnetic_order": "none"}, "run_times": {"this_property": ["Our DFT code, r²SCAN single point with Bader charges (10 atoms, 512 k-points): 46 s on 4 vCPUs (AMD EPYC)."]}}